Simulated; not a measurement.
{"material": "amorphous CaSnO₃ on 4H-SiC", "family": "amorphous insulators on GaN and silicon carbide", "design": {"channel": "4H-SiC", "host": "Sn", "guest": "Ca", "share": 0.5, "nitrogen": 0}, "what": "one periodic stack of amorphous CaSnO₃ and 4H-SiC(0001), with two interfaces", "formula": "Ca21Sn21C120H24O75Si120", "method": "Quenched from the melt with the learned potential PET-MAD, and partly relaxed in r²SCAN with the channel's inner planes held. The barriers use this stack's line-up, HSE06 edges for the channel, and dielectric-dependent PBE0 edges for the vibrating glass. The channel is two mirrored halves, whose backs are capped with hydrogen and face each other across a gap.", "check_against_measurements": {"summary": "Barriers for holes were compared with 18 photoemission values from three groups, mostly of simple oxides on GaN. A change of insulator within one group's values was 0.63 eV off, against 1.03 eV for predicting no change, but among the metal oxides alone it was hardly better than predicting no change. Barriers for electrons failed the same check (1.6 eV off, no better than no change), and oxynitrides, the interface's own dipole and the other properties are unchecked.", "properties": {"barrier for holes": {"bar": "missed, with an error in a change of 0.63 eV, where 0.5 was allowed and predicting no change gives 1.03", "least_change_taken_as_resolved": "0.65 eV"}}, "failed": {"barrier for electrons": "an error in a change of 1.63 eV, against a bar of 0.50 and 1.60 for predicting no change"}}, "known_limit": "Against 12 measured cases on GaN and SiC, ten of this method's conduction edges were within about 0.8 eV, as often high as low. MgO's was about 3 eV too low, and that of an oxide of Al and Ti 1.5 eV too high. So a change in the barrier for electrons between insulators was no better than predicting none.", "caveats": ["By our own rule, a cell is partly crystallised if its cations' strongest Bragg peak is over half a perfect crystal's. Glassy ones have 0.15 to 0.4 of it, and some lie between.", "The hybrid's gaps of these glasses can miss those of real films by about 2 eV either way. Silica's is 9.9 eV against a measured 8.9 (Afanas'ev and Stesmans, 2000), and MgO's barriers on GaN are 2.3 eV for holes and 0.1 for electrons, against a measured 1.2 and 2.8 (Supardan and colleagues, 2019)."], "quench_ps": 14.1, "partly_crystallised": false, "strongest_bragg_peak_of_the_cations": 0.222, "barriers_ev": {"electrons": -1.276, "holes": 2.307}, "r2scan_gap_at_one_k_point_ev": 0.381, "largest_force_left_ev_angstrom": 0.103, "structure_from_learned_potential": {"lattice_angstrom": [[9.228, 5.328, 0.0], [-9.228, 5.328, 0.0], [0.0, 0.0, 48.056]], "sites_fractional": [["Si", 0.0018, 0.512, 0.5713], ["Si", 0.1674, 0.8384, 0.5711], ["Si", 0.0039, 0.0071, 0.5721], ["Si", 0.1668, 0.3366, 0.5698], ["Si", 0.3335, 0.6681, 0.5705], ["Si", 0.335, 0.1714, 0.5689], ["Si", 0.5018, 0.4988, 0.5678], ["Si", 0.6629, 0.8313, 0.5716], ["Si", 0.4992, 0.0048, 0.5712], ["Si", 0.6708, 0.335, 0.5683], ["Si", 0.8331, 0.6688, 0.5696], ["Si", 0.8324, 0.1658, 0.5723], ["C", 0.1696, 0.6726, 0.5574], ["C", 0.3329, 0.0031, 0.5572], ["C", 0.1675, 0.1704, 0.5568], ["C", 0.3347, 0.5017, 0.5567], ["C", 0.4998, 0.8365, 0.558], ["C", 0.5023, 0.3339, 0.5557], ["C", 0.6667, 0.6685, 0.5567], ["C", 0.8327, 0.9987, 0.5585], ["C", 0.6677, 0.1664, 0.557], ["C", 0.835, 0.5045, 0.5562], ["C", 0.0004, 0.8374, 0.558], ["C", 0.9993, 0.3387, 0.5585], ["Si", 0.1671, 0.6677, 0.5182], ["Si", 0.3331, 0.0001, 0.518], ["Si", 0.1662, 0.1669, 0.5178], ["Si", 0.3332, 0.5003, 0.5177], ["Si", 0.5002, 0.8343, 0.5185], ["Si", 0.5002, 0.3332, 0.5171], ["Si", 0.667, 0.6675, 0.5177], ["Si", 0.833, 0.9995, 0.5188], ["Si", 0.667, 0.166, 0.5181], ["Si", 0.834, 0.5008, 0.5176], ["Si", 0.0, 0.8343, 0.5184], ["Si", 0.9993, 0.3343, 0.5187], ["C", 0.1667, 0.5, 0.5049], ["C", 0.3333, 0.8333, 0.5049], ["C", 0.1667, 1.0, 0.5049], ["C", 0.3333, 0.3333, 0.5049], ["C", 0.5, 0.6667, 0.5049], ["C", 0.5, 0.1667, 0.5049], ["C", 0.6667, 0.5, 0.5049], ["C", 0.8333, 0.8333, 0.5049], ["C", 0.6667, 1.0, 0.5049], ["C", 0.8333, 0.3333, 0.5049], ["C", 0.0, 0.6667, 0.5049], ["C", 0.0, 0.1667, 0.5049], ["Si", 0.1667, 0.5, 0.4655], ["Si", 0.3333, 0.8333, 0.4655], ["Si", 0.1667, 1.0, 0.4655], ["Si", 0.3333, 0.3333, 0.4655], ["Si", 0.5, 0.6667, 0.4655], ["Si", 0.5, 0.1667, 0.4655], ["Si", 0.6667, 0.5, 0.4655], ["Si", 0.8333, 0.8333, 0.4655], ["Si", 0.6667, 1.0, 0.4655], ["Si", 0.8333, 0.3333, 0.4655], ["Si", 0.0, 0.6667, 0.4655], ["Si", 0.0, 0.1667, 0.4655], ["C", 0.1667, 0.6667, 0.4523], ["C", 0.3333, 0.0, 0.4523], ["C", 0.1667, 0.1667, 0.4523], ["C", 0.3333, 0.5, 0.4523], ["C", 0.5, 0.8333, 0.4523], ["C", 0.5, 0.3333, 0.4523], ["C", 0.6667, 0.6667, 0.4523], ["C", 0.8333, 0.0, 0.4523], ["C", 0.6667, 0.1667, 0.4523], ["C", 0.8333, 0.5, 0.4523], ["C", 0.0, 0.8333, 0.4523], ["C", 0.0, 0.3333, 0.4523], ["Si", 0.1667, 0.6667, 0.4131], ["Si", 0.3333, 0.0, 0.4131], ["Si", 0.1667, 0.1667, 0.4131], ["Si", 0.3333, 0.5, 0.4131], ["Si", 0.5, 0.8333, 0.4131], ["Si", 0.5, 0.3333, 0.4131], ["Si", 0.6667, 0.6667, 0.4131], ["Si", 0.8333, 0.0, 0.4131], ["Si", 0.6667, 0.1667, 0.4131], ["Si", 0.8333, 0.5, 0.4131], ["Si", 0.0, 0.8333, 0.4131], ["Si", 0.0, 0.3333, 0.4131], ["C", 1.0, 0.5, 0.4001], ["C", 0.1667, 0.8333, 0.4001], ["C", 0.0, 0.0, 0.4001], ["C", 0.1667, 0.3333, 0.4001], ["C", 0.3333, 0.6667, 0.4001], ["C", 0.3333, 0.1667, 0.4001], ["C", 0.5, 0.5, 0.4001], ["C", 0.6667, 0.8333, 0.4001], ["C", 0.5, 1.0, 0.4001], ["C", 0.6667, 0.3333, 0.4001], ["C", 0.8333, 0.6667, 0.4001], ["C", 0.8333, 0.1667, 0.4001], ["Si", 1.0, 0.5, 0.3607], ["Si", 0.1667, 0.8333, 0.3607], ["Si", 0.0, 0.0, 0.3607], ["Si", 0.1667, 0.3333, 0.3607], ["Si", 0.3333, 0.6667, 0.3607], ["Si", 0.3333, 0.1667, 0.3607], ["Si", 0.5, 0.5, 0.3607], ["Si", 0.6667, 0.8333, 0.3607], ["Si", 0.5, 1.0, 0.3607], ["Si", 0.6667, 0.3333, 0.3607], ["Si", 0.8333, 0.6667, 0.3607], ["Si", 0.8333, 0.1667, 0.3607], ["C", 0.1667, 0.6667, 0.3476], ["C", 0.3333, 0.0, 0.3476], ["C", 0.1667, 0.1667, 0.3476], ["C", 0.3333, 0.5, 0.3476], ["C", 0.5, 0.8333, 0.3476], ["C", 0.5, 0.3333, 0.3476], ["C", 0.6667, 0.6667, 0.3476], ["C", 0.8333, 0.0, 0.3476], ["C", 0.6667, 0.1667, 0.3476], ["C", 0.8333, 0.5, 0.3476], ["C", 0.0, 0.8333, 0.3476], ["C", 0.0, 0.3333, 0.3476], ["H", 0.1667, 0.6667, 0.3253], ["H", 0.3333, 0.0, 0.3253], ["H", 0.1667, 0.1667, 0.3253], ["H", 0.3333, 0.5, 0.3253], ["H", 0.5, 0.8333, 0.3253], ["H", 0.5, 0.3333, 0.3253], ["H", 0.6667, 0.6667, 0.3253], ["H", 0.8333, 0.0, 0.3253], ["H", 0.6667, 0.1667, 0.3253], ["H", 0.8333, 0.5, 0.3253], ["H", 0.0, 0.8333, 0.3253], ["H", 0.0, 0.3333, 0.3253], ["Si", 0.9989, 0.4999, 0.9997], ["Si", 0.1691, 0.8336, 0.9975], ["Si", 0.9978, 0.9949, 0.9992], ["Si", 0.1684, 0.337, 0.9999], ["Si", 0.3369, 0.67, 0.9991], ["Si", 0.3301, 0.1656, 0.9972], ["Si", 0.5023, 0.5031, 0.9997], ["Si", 0.6681, 0.8339, 0.9991], ["Si", 0.5059, 0.0061, 0.9978], ["Si", 0.666, 0.3336, 0.9976], ["Si", 0.829, 0.661, 0.9998], ["Si", 0.8398, 0.1685, 0.999], ["C", 0.169, 0.6675, 0.0124], ["C", 0.3349, 0.0009, 0.0119], ["C", 0.1648, 0.1671, 0.0125], ["C", 0.3353, 0.5033, 0.0131], ["C", 0.5011, 0.8358, 0.0124], ["C", 0.4988, 0.3338, 0.0123], ["C", 0.6658, 0.6678, 0.0139], ["C", 0.8332, 0.9988, 0.0132], ["C", 0.6706, 0.169, 0.0126], ["C", 0.8326, 0.4968, 0.0134], ["C", 0.0014, 0.8304, 0.0129], ["C", 0.0029, 0.3361, 0.0137], ["Si", 0.1672, 0.6672, 0.0516], ["Si", 0.3336, 0.0003, 0.0511], ["Si", 0.1664, 0.1667, 0.0515], ["Si", 0.3337, 0.5007, 0.052], ["Si", 0.5, 0.8339, 0.0516], ["Si", 0.4998, 0.3331, 0.0513], ["Si", 0.6665, 0.6669, 0.0522], ["Si", 0.8331, 0.9996, 0.0518], ["Si", 0.6673, 0.1673, 0.0514], ["Si", 0.8329, 0.4989, 0.0519], ["Si", 0.0007, 0.8328, 0.0516], ["Si", 0.0002, 0.3337, 0.0521], ["C", 0.1667, 0.5, 0.0654], ["C", 0.3333, 0.8333, 0.0654], ["C", 0.1667, 1.0, 0.0654], ["C", 0.3333, 0.3333, 0.0654], ["C", 0.5, 0.6667, 0.0654], ["C", 0.5, 0.1667, 0.0654], ["C", 0.6667, 0.5, 0.0654], ["C", 0.8333, 0.8333, 0.0654], ["C", 0.6667, 1.0, 0.0654], ["C", 0.8333, 0.3333, 0.0654], ["C", 0.0, 0.6667, 0.0654], ["C", 0.0, 0.1667, 0.0654], ["Si", 0.1667, 0.5, 0.1048], ["Si", 0.3333, 0.8333, 0.1048], ["Si", 0.1667, 1.0, 0.1048], ["Si", 0.3333, 0.3333, 0.1048], ["Si", 0.5, 0.6667, 0.1048], ["Si", 0.5, 0.1667, 0.1048], ["Si", 0.6667, 0.5, 0.1048], ["Si", 0.8333, 0.8333, 0.1048], ["Si", 0.6667, 1.0, 0.1048], ["Si", 0.8333, 0.3333, 0.1048], ["Si", 0.0, 0.6667, 0.1048], ["Si", 0.0, 0.1667, 0.1048], ["C", 0.1667, 0.6667, 0.1179], ["C", 0.3333, 0.0, 0.1179], ["C", 0.1667, 0.1667, 0.1179], ["C", 0.3333, 0.5, 0.1179], ["C", 0.5, 0.8333, 0.1179], ["C", 0.5, 0.3333, 0.1179], ["C", 0.6667, 0.6667, 0.1179], ["C", 0.8333, 0.0, 0.1179], ["C", 0.6667, 0.1667, 0.1179], ["C", 0.8333, 0.5, 0.1179], ["C", 0.0, 0.8333, 0.1179], ["C", 0.0, 0.3333, 0.1179], ["Si", 0.1667, 0.6667, 0.1572], ["Si", 0.3333, 0.0, 0.1572], ["Si", 0.1667, 0.1667, 0.1572], ["Si", 0.3333, 0.5, 0.1572], ["Si", 0.5, 0.8333, 0.1572], ["Si", 0.5, 0.3333, 0.1572], ["Si", 0.6667, 0.6667, 0.1572], ["Si", 0.8333, 0.0, 0.1572], ["Si", 0.6667, 0.1667, 0.1572], ["Si", 0.8333, 0.5, 0.1572], ["Si", 0.0, 0.8333, 0.1572], ["Si", 0.0, 0.3333, 0.1572], ["C", 1.0, 0.5, 0.1702], ["C", 0.1667, 0.8333, 0.1702], ["C", 0.0, 0.0, 0.1702], ["C", 0.1667, 0.3333, 0.1702], ["C", 0.3333, 0.6667, 0.1702], ["C", 0.3333, 0.1667, 0.1702], ["C", 0.5, 0.5, 0.1702], ["C", 0.6667, 0.8333, 0.1702], ["C", 0.5, 1.0, 0.1702], ["C", 0.6667, 0.3333, 0.1702], ["C", 0.8333, 0.6667, 0.1702], ["C", 0.8333, 0.1667, 0.1702], ["Si", 1.0, 0.5, 0.2096], ["Si", 0.1667, 0.8333, 0.2096], ["Si", 0.0, 0.0, 0.2096], ["Si", 0.1667, 0.3333, 0.2096], ["Si", 0.3333, 0.6667, 0.2096], ["Si", 0.3333, 0.1667, 0.2096], ["Si", 0.5, 0.5, 0.2096], ["Si", 0.6667, 0.8333, 0.2096], ["Si", 0.5, 1.0, 0.2096], ["Si", 0.6667, 0.3333, 0.2096], ["Si", 0.8333, 0.6667, 0.2096], ["Si", 0.8333, 0.1667, 0.2096], ["C", 0.1667, 0.6667, 0.2227], ["C", 0.3333, 0.0, 0.2227], ["C", 0.1667, 0.1667, 0.2227], ["C", 0.3333, 0.5, 0.2227], ["C", 0.5, 0.8333, 0.2227], ["C", 0.5, 0.3333, 0.2227], ["C", 0.6667, 0.6667, 0.2227], ["C", 0.8333, 0.0, 0.2227], ["C", 0.6667, 0.1667, 0.2227], ["C", 0.8333, 0.5, 0.2227], ["C", 0.0, 0.8333, 0.2227], ["C", 0.0, 0.3333, 0.2227], ["H", 0.1667, 0.6667, 0.245], ["H", 0.3333, 0.0, 0.245], ["H", 0.1667, 0.1667, 0.245], ["H", 0.3333, 0.5, 0.245], ["H", 0.5, 0.8333, 0.245], ["H", 0.5, 0.3333, 0.245], ["H", 0.6667, 0.6667, 0.245], ["H", 0.8333, 0.0, 0.245], ["H", 0.6667, 0.1667, 0.245], ["H", 0.8333, 0.5, 0.245], ["H", 0.0, 0.8333, 0.245], ["H", 0.0, 0.3333, 0.245], ["Sn", 0.4246, 0.528, 0.8074], ["O", 0.834, 0.158, 0.6055], ["O", 0.1982, 0.7516, 0.7527], ["Ca", 0.8696, 0.8669, 0.8276], ["O", 0.7824, 0.8905, 0.7501], ["Sn", 0.7827, 0.9189, 0.9037], ["O", 0.624, 0.6857, 0.7016], ["O", 0.2165, 0.3861, 0.8227], ["Ca", 0.3899, 0.9991, 0.7477], ["O", 0.852, 0.287, 0.7222], ["O", 0.9913, 0.9434, 0.9054], ["O", 0.3922, 0.3736, 0.7776], ["Ca", 0.4731, 0.3287, 0.9364], ["O", 0.9909, 0.9807, 0.9662], ["Ca", 0.6629, 0.2707, 0.6883], ["O", 0.0038, 0.5024, 0.9658], ["Ca", 0.6618, 0.596, 0.8754], ["O", 0.3035, 0.9869, 0.8917], ["Sn", 0.0672, 0.3928, 0.7996], ["O", 0.2684, 0.5951, 0.7041], ["Sn", 0.2297, 0.2591, 0.746], ["O", 0.381, 0.0378, 0.7928], ["O", 0.6101, 0.9923, 0.7582], ["O", 0.6461, 0.8088, 0.6057], ["O", 0.1668, 0.8496, 0.6051], ["O", 0.3415, 0.6706, 0.9637], ["O", 0.7945, 0.5082, 0.7675], ["Ca", 0.0982, 0.0024, 0.6902], ["O", 0.3911, 0.2497, 0.853], ["O", 0.5099, 0.4925, 0.6021], ["O", 0.6839, 0.9321, 0.8141], ["O", 0.9295, 0.8333, 0.6556], ["O", 0.9526, 0.7787, 0.7128], ["Sn", 0.1605, 0.0535, 0.8816], ["Ca", 0.0085, 0.9067, 0.7539], ["Ca", 0.5491, 0.8393, 0.8562], ["O", 0.0034, 0.8036, 0.7948], ["O", 0.3858, 0.4006, 0.7189], ["O", 0.4969, 0.5103, 0.9658], ["Ca", 0.0437, 0.1581, 0.938], ["O", 0.4621, 0.0104, 0.6657], ["Sn", 0.3417, 0.8041, 0.6778], ["O", 0.7481, 0.8406, 0.8656], ["O", 0.3397, 0.1842, 0.6032], ["O", 0.8496, 0.5514, 0.6533], ["Ca", 0.2221, 0.8075, 0.8016], ["Sn", 0.2923, 0.6369, 0.747], ["O", 0.7395, 0.7247, 0.9182], ["Ca", 0.985, 0.3571, 0.6299], ["Sn", 0.4129, 0.5357, 0.688], ["Sn", 0.474, 0.6286, 0.6268], ["O", 0.5489, 0.8311, 0.9105], ["O", 0.4528, 0.8805, 0.7131], ["Ca", 0.2643, 0.1583, 0.8106], ["Ca", 0.9301, 0.538, 0.73], ["O", 0.8289, 0.6616, 0.604], ["O", 0.2226, 0.2298, 0.9031], ["Ca", 0.6043, 0.5256, 0.7471], ["Sn", 0.5491, 0.6725, 0.9378], ["O", 0.3772, 0.6845, 0.7915], ["Ca", 0.8225, 0.9765, 0.6368], ["Sn", 0.6114, 0.8242, 0.7797], ["O", 0.0969, 0.0145, 0.8429], ["Sn", 0.7975, 0.6708, 0.6841], ["Sn", 0.6388, 0.872, 0.7192], ["Ca", 0.3064, 0.4099, 0.8741], ["O", 0.7748, 0.9934, 0.6893], ["O", 0.2418, 0.0823, 0.7332], ["Sn", 0.9273, 0.2088, 0.6922], ["O", 0.0835, 0.144, 0.7758], ["O", 0.464, 0.5173, 0.9083], ["O", 0.6235, 0.6037, 0.6514], ["O", 0.6562, 0.3274, 0.9644], ["O", 0.5469, 0.0495, 0.8495], ["O", 0.8503, 0.1214, 0.909], ["Ca", 0.9676, 0.7939, 0.9413], ["O", 0.0307, 0.1752, 0.657], ["O", 0.841, 0.2773, 0.6648], ["O", 0.0042, 0.5405, 0.6047], ["O", 0.8089, 0.6416, 0.9675], ["O", 0.5001, 0.6929, 0.7448], ["O", 0.054, 0.5668, 0.81], ["O", 0.0212, 0.0289, 0.6059], ["O", 0.0562, 0.1752, 0.7175], ["O", 0.3283, 0.4344, 0.6508], ["O", 0.4901, 0.0108, 0.6049], ["O", 0.7979, 0.61, 0.8381], ["Sn", 0.1581, 0.5052, 0.9418], ["O", 0.674, 0.3347, 0.6018], ["Ca", 0.3588, 0.8796, 0.9348], ["Sn", 0.0125, 0.7237, 0.6324], ["O", 0.8631, 0.1757, 0.9662], ["O", 0.5484, 0.2975, 0.6509], ["O", 0.4761, 0.5938, 0.8461], ["O", 0.6608, 0.8301, 0.9654], ["O", 0.8639, 0.2585, 0.7953], ["Sn", 0.8772, 0.5922, 0.8034], ["Ca", 0.8767, 0.148, 0.7566], ["Ca", 0.7129, 0.1906, 0.9372], ["O", 0.1535, 0.4306, 0.7595], ["O", 0.6001, 0.2714, 0.9037], ["O", 0.5176, 0.0127, 0.9643], ["O", 0.4577, 0.721, 0.662], ["O", 0.1756, 0.3545, 0.9659], ["O", 0.6289, 0.65, 0.7911], ["Ca", 0.6216, 0.1104, 0.8058], ["O", 0.1691, 0.3383, 0.6039], ["O", 0.1484, 0.7388, 0.6636], ["Sn", 0.4264, 0.1029, 0.6335], ["O", 0.2478, 0.0862, 0.6527], ["Sn", 0.1912, 0.2067, 0.6308], ["Sn", 0.6708, 0.4745, 0.6283], ["Sn", 0.4832, 0.1535, 0.8733], ["O", 0.3327, 0.6548, 0.6043], ["O", 0.7218, 0.4884, 0.707], ["O", 0.1729, 0.8263, 0.9638], ["O", 0.3177, 0.1637, 0.9643]]}, "structure_after_r2scan": {"lattice_angstrom": [[9.228, 5.328, 0.0], [-9.228, 5.328, 0.0], [0.0, 0.0, 48.056]], "sites_fractional": [["Si", 0.0, 0.5099, 0.571], ["Si", 0.1664, 0.8366, 0.5712], ["Si", 0.0021, 0.004, 0.5718], ["Si", 0.1649, 0.3341, 0.5698], ["Si", 0.3315, 0.6662, 0.5705], ["Si", 0.3335, 0.1692, 0.5687], ["Si", 0.5009, 0.4962, 0.5674], ["Si", 0.6612, 0.8284, 0.5712], ["Si", 0.4979, 0.0022, 0.5713], ["Si", 0.6694, 0.3319, 0.5682], ["Si", 0.8307, 0.6657, 0.5696], ["Si", 0.8308, 0.1632, 0.572], ["C", 0.1681, 0.6708, 0.5576], ["C", 0.3319, 0.0013, 0.5574], ["C", 0.1661, 0.1683, 0.5569], ["C", 0.3334, 0.4998, 0.5571], ["C", 0.4984, 0.8344, 0.5581], ["C", 0.5012, 0.3316, 0.5558], ["C", 0.6654, 0.6663, 0.5567], ["C", 0.8314, 0.9966, 0.5586], ["C", 0.6663, 0.1639, 0.5571], ["C", 0.8332, 0.5022, 0.5563], ["C", 0.9988, 0.8347, 0.5583], ["C", 0.9978, 0.3368, 0.5587], ["Si", 0.167, 0.6676, 0.5182], ["Si", 0.3329, 0.9997, 0.518], ["Si", 0.1661, 0.1666, 0.5178], ["Si", 0.3331, 0.4999, 0.5177], ["Si", 0.4999, 0.834, 0.5184], ["Si", 0.5001, 0.3327, 0.5171], ["Si", 0.667, 0.6672, 0.5176], ["Si", 0.8327, 0.9989, 0.5187], ["Si", 0.6667, 0.1656, 0.518], ["Si", 0.8338, 0.5004, 0.5175], ["Si", 0.9997, 0.8337, 0.5184], ["Si", 0.9991, 0.3341, 0.5186], ["C", 0.1667, 0.5, 0.5049], ["C", 0.3333, 0.8333, 0.5049], ["C", 0.1667, 1.0, 0.5049], ["C", 0.3333, 0.3333, 0.5049], ["C", 0.5, 0.6667, 0.5049], ["C", 0.5, 0.1667, 0.5049], ["C", 0.6667, 0.5, 0.5049], ["C", 0.8333, 0.8333, 0.5049], ["C", 0.6667, 1.0, 0.5049], ["C", 0.8333, 0.3333, 0.5049], ["C", 0.0, 0.6667, 0.5049], ["C", 0.0, 0.1667, 0.5049], ["Si", 0.1667, 0.5, 0.4655], ["Si", 0.3333, 0.8333, 0.4655], ["Si", 0.1667, 1.0, 0.4655], ["Si", 0.3333, 0.3333, 0.4655], ["Si", 0.5, 0.6667, 0.4655], ["Si", 0.5, 0.1667, 0.4655], ["Si", 0.6667, 0.5, 0.4655], ["Si", 0.8333, 0.8333, 0.4655], ["Si", 0.6667, 1.0, 0.4655], ["Si", 0.8333, 0.3333, 0.4655], ["Si", 0.0, 0.6667, 0.4655], ["Si", 0.0, 0.1667, 0.4655], ["C", 0.1667, 0.6667, 0.4523], ["C", 0.3333, 0.0, 0.4523], ["C", 0.1667, 0.1667, 0.4523], ["C", 0.3333, 0.5, 0.4523], ["C", 0.5, 0.8333, 0.4523], ["C", 0.5, 0.3333, 0.4523], ["C", 0.6667, 0.6667, 0.4523], ["C", 0.8333, 0.0, 0.4523], ["C", 0.6667, 0.1667, 0.4523], ["C", 0.8333, 0.5, 0.4523], ["C", 0.0, 0.8333, 0.4523], ["C", 0.0, 0.3333, 0.4523], ["Si", 0.1667, 0.6667, 0.4131], ["Si", 0.3333, 0.0, 0.4131], ["Si", 0.1667, 0.1667, 0.4131], ["Si", 0.3333, 0.5, 0.4131], ["Si", 0.5, 0.8333, 0.4131], ["Si", 0.5, 0.3333, 0.4131], ["Si", 0.6667, 0.6667, 0.4131], ["Si", 0.8333, 0.0, 0.4131], ["Si", 0.6667, 0.1667, 0.4131], ["Si", 0.8333, 0.5, 0.4131], ["Si", 0.0, 0.8333, 0.4131], ["Si", 0.0, 0.3333, 0.4131], ["C", 1.0, 0.5, 0.4001], ["C", 0.1667, 0.8333, 0.4001], ["C", 0.0, 0.0, 0.4001], ["C", 0.1667, 0.3333, 0.4001], ["C", 0.3333, 0.6667, 0.4001], ["C", 0.3333, 0.1667, 0.4001], ["C", 0.5, 0.5, 0.4001], ["C", 0.6667, 0.8333, 0.4001], ["C", 0.5, 1.0, 0.4001], ["C", 0.6667, 0.3333, 0.4001], ["C", 0.8333, 0.6667, 0.4001], ["C", 0.8333, 0.1667, 0.4001], ["Si", 1.0, 0.5, 0.3607], ["Si", 0.1667, 0.8333, 0.3607], ["Si", 0.0, 0.0, 0.3607], ["Si", 0.1667, 0.3333, 0.3607], ["Si", 0.3333, 0.6667, 0.3607], ["Si", 0.3333, 0.1667, 0.3607], ["Si", 0.5, 0.5, 0.3607], ["Si", 0.6667, 0.8333, 0.3607], ["Si", 0.5, 1.0, 0.3607], ["Si", 0.6667, 0.3333, 0.3607], ["Si", 0.8333, 0.6667, 0.3607], ["Si", 0.8333, 0.1667, 0.3607], ["C", 0.1667, 0.6667, 0.3476], ["C", 0.3333, 0.0, 0.3476], ["C", 0.1667, 0.1667, 0.3476], ["C", 0.3333, 0.5, 0.3476], ["C", 0.5, 0.8333, 0.3476], ["C", 0.5, 0.3333, 0.3476], ["C", 0.6667, 0.6667, 0.3476], ["C", 0.8333, 0.0, 0.3476], ["C", 0.6667, 0.1667, 0.3476], ["C", 0.8333, 0.5, 0.3476], ["C", 0.0, 0.8333, 0.3476], ["C", 0.0, 0.3333, 0.3476], ["H", 0.1667, 0.6667, 0.3253], ["H", 0.3333, 0.0, 0.3253], ["H", 0.1667, 0.1667, 0.3253], ["H", 0.3333, 0.5, 0.3253], ["H", 0.5, 0.8333, 0.3253], ["H", 0.5, 0.3333, 0.3253], ["H", 0.6667, 0.6667, 0.3253], ["H", 0.8333, 0.0, 0.3253], ["H", 0.6667, 0.1667, 0.3253], ["H", 0.8333, 0.5, 0.3253], ["H", 0.0, 0.8333, 0.3253], ["H", 0.0, 0.3333, 0.3253], ["Si", 0.9998, 0.5005, 0.9996], ["Si", 0.1698, 0.8332, 0.9976], ["Si", 0.9991, 0.9956, 0.9991], ["Si", 0.169, 0.3363, 0.9996], ["Si", 0.336, 0.6684, 0.9989], ["Si", 0.3318, 0.1656, 0.9976], ["Si", 0.5023, 0.5018, 0.9994], ["Si", 0.668, 0.8327, 0.9989], ["Si", 0.5058, 0.0049, 0.9979], ["Si", 0.6666, 0.3336, 0.9975], ["Si", 0.8309, 0.6628, 0.9999], ["Si", 0.8412, 0.1691, 0.999], ["C", 0.1678, 0.6657, 0.0126], ["C", 0.3339, 0.9986, 0.0121], ["C", 0.1634, 0.1653, 0.0126], ["C", 0.3344, 0.5012, 0.0129], ["C", 0.4997, 0.8335, 0.0124], ["C", 0.498, 0.3317, 0.0123], ["C", 0.6647, 0.6656, 0.0138], ["C", 0.8319, 0.9969, 0.0131], ["C", 0.6698, 0.1665, 0.0125], ["C", 0.8315, 0.4943, 0.0133], ["C", 0.0005, 0.829, 0.0129], ["C", 0.0021, 0.3343, 0.0137], ["Si", 0.1675, 0.6673, 0.0518], ["Si", 0.334, 0.0003, 0.0515], ["Si", 0.1668, 0.1669, 0.0518], ["Si", 0.3339, 0.5007, 0.0521], ["Si", 0.5003, 0.8339, 0.0518], ["Si", 0.5002, 0.3334, 0.0516], ["Si", 0.6669, 0.667, 0.0524], ["Si", 0.8334, 0.9999, 0.052], ["Si", 0.6677, 0.1675, 0.0516], ["Si", 0.8332, 0.4993, 0.0521], ["Si", 0.001, 0.8332, 0.0519], ["Si", 0.0007, 0.3341, 0.0523], ["C", 0.1667, 0.5, 0.0654], ["C", 0.3333, 0.8333, 0.0654], ["C", 0.1667, 1.0, 0.0654], ["C", 0.3333, 0.3333, 0.0654], ["C", 0.5, 0.6667, 0.0654], ["C", 0.5, 0.1667, 0.0654], ["C", 0.6667, 0.5, 0.0654], ["C", 0.8333, 0.8333, 0.0654], ["C", 0.6667, 1.0, 0.0654], ["C", 0.8333, 0.3333, 0.0654], ["C", 0.0, 0.6667, 0.0654], ["C", 0.0, 0.1667, 0.0654], ["Si", 0.1667, 0.5, 0.1048], ["Si", 0.3333, 0.8333, 0.1048], ["Si", 0.1667, 1.0, 0.1048], ["Si", 0.3333, 0.3333, 0.1048], ["Si", 0.5, 0.6667, 0.1048], ["Si", 0.5, 0.1667, 0.1048], ["Si", 0.6667, 0.5, 0.1048], ["Si", 0.8333, 0.8333, 0.1048], ["Si", 0.6667, 1.0, 0.1048], ["Si", 0.8333, 0.3333, 0.1048], ["Si", 0.0, 0.6667, 0.1048], ["Si", 0.0, 0.1667, 0.1048], ["C", 0.1667, 0.6667, 0.1179], ["C", 0.3333, 0.0, 0.1179], ["C", 0.1667, 0.1667, 0.1179], ["C", 0.3333, 0.5, 0.1179], ["C", 0.5, 0.8333, 0.1179], ["C", 0.5, 0.3333, 0.1179], ["C", 0.6667, 0.6667, 0.1179], ["C", 0.8333, 0.0, 0.1179], ["C", 0.6667, 0.1667, 0.1179], ["C", 0.8333, 0.5, 0.1179], ["C", 0.0, 0.8333, 0.1179], ["C", 0.0, 0.3333, 0.1179], ["Si", 0.1667, 0.6667, 0.1572], ["Si", 0.3333, 0.0, 0.1572], ["Si", 0.1667, 0.1667, 0.1572], ["Si", 0.3333, 0.5, 0.1572], ["Si", 0.5, 0.8333, 0.1572], ["Si", 0.5, 0.3333, 0.1572], ["Si", 0.6667, 0.6667, 0.1572], ["Si", 0.8333, 0.0, 0.1572], ["Si", 0.6667, 0.1667, 0.1572], ["Si", 0.8333, 0.5, 0.1572], ["Si", 0.0, 0.8333, 0.1572], ["Si", 0.0, 0.3333, 0.1572], ["C", 1.0, 0.5, 0.1702], ["C", 0.1667, 0.8333, 0.1702], ["C", 0.0, 0.0, 0.1702], ["C", 0.1667, 0.3333, 0.1702], ["C", 0.3333, 0.6667, 0.1702], ["C", 0.3333, 0.1667, 0.1702], ["C", 0.5, 0.5, 0.1702], ["C", 0.6667, 0.8333, 0.1702], ["C", 0.5, 1.0, 0.1702], ["C", 0.6667, 0.3333, 0.1702], ["C", 0.8333, 0.6667, 0.1702], ["C", 0.8333, 0.1667, 0.1702], ["Si", 1.0, 0.5, 0.2096], ["Si", 0.1667, 0.8333, 0.2096], ["Si", 0.0, 0.0, 0.2096], ["Si", 0.1667, 0.3333, 0.2096], ["Si", 0.3333, 0.6667, 0.2096], ["Si", 0.3333, 0.1667, 0.2096], ["Si", 0.5, 0.5, 0.2096], ["Si", 0.6667, 0.8333, 0.2096], ["Si", 0.5, 1.0, 0.2096], ["Si", 0.6667, 0.3333, 0.2096], ["Si", 0.8333, 0.6667, 0.2096], ["Si", 0.8333, 0.1667, 0.2096], ["C", 0.1667, 0.6667, 0.2227], ["C", 0.3333, 0.0, 0.2227], ["C", 0.1667, 0.1667, 0.2227], ["C", 0.3333, 0.5, 0.2227], ["C", 0.5, 0.8333, 0.2227], ["C", 0.5, 0.3333, 0.2227], ["C", 0.6667, 0.6667, 0.2227], ["C", 0.8333, 0.0, 0.2227], ["C", 0.6667, 0.1667, 0.2227], ["C", 0.8333, 0.5, 0.2227], ["C", 0.0, 0.8333, 0.2227], ["C", 0.0, 0.3333, 0.2227], ["H", 0.1667, 0.6667, 0.245], ["H", 0.3333, 0.0, 0.245], ["H", 0.1667, 0.1667, 0.245], ["H", 0.3333, 0.5, 0.245], ["H", 0.5, 0.8333, 0.245], ["H", 0.5, 0.3333, 0.245], ["H", 0.6667, 0.6667, 0.245], ["H", 0.8333, 0.0, 0.245], ["H", 0.6667, 0.1667, 0.245], ["H", 0.8333, 0.5, 0.245], ["H", 0.0, 0.8333, 0.245], ["H", 0.0, 0.3333, 0.245], ["Sn", 0.422, 0.5165, 0.808], ["O", 0.8326, 0.1541, 0.6054], ["O", 0.1896, 0.7343, 0.7517], ["Ca", 0.8688, 0.8474, 0.8267], ["O", 0.7721, 0.8723, 0.7508], ["Sn", 0.779, 0.9107, 0.9014], ["O", 0.6165, 0.6729, 0.703], ["O", 0.2158, 0.384, 0.8233], ["Ca", 0.3773, 0.9856, 0.7478], ["O", 0.8492, 0.2795, 0.7215], ["O", 0.9902, 0.942, 0.9042], ["O", 0.3858, 0.3595, 0.7781], ["Ca", 0.4676, 0.3187, 0.9357], ["O", 0.9906, 0.9782, 0.9661], ["Ca", 0.6604, 0.2612, 0.6868], ["O", 0.0013, 0.4991, 0.9658], ["Ca", 0.668, 0.5838, 0.8753], ["O", 0.2946, 0.971, 0.8928], ["Sn", 0.064, 0.3597, 0.7964], ["O", 0.2581, 0.567, 0.6982], ["Sn", 0.2214, 0.2593, 0.7464], ["O", 0.379, 0.0195, 0.793], ["O", 0.5971, 0.9734, 0.7561], ["O", 0.6438, 0.8034, 0.6057], ["O", 0.1655, 0.8472, 0.6057], ["O", 0.3371, 0.666, 0.9638], ["O", 0.785, 0.4976, 0.7672], ["Ca", 0.0862, 0.9926, 0.689], ["O", 0.3746, 0.2161, 0.8547], ["O", 0.5092, 0.4879, 0.6022], ["O", 0.7009, 0.9346, 0.8126], ["O", 0.923, 0.8212, 0.6559], ["O", 0.9465, 0.7652, 0.7125], ["Sn", 0.1624, 0.0496, 0.8804], ["Ca", 0.9949, 0.8833, 0.7533], ["Ca", 0.5415, 0.8131, 0.8511], ["O", 0.0048, 0.7858, 0.7942], ["O", 0.3793, 0.3877, 0.718], ["O", 0.4972, 0.5053, 0.9655], ["Ca", 0.0386, 0.1519, 0.937], ["O", 0.4507, 0.9984, 0.6659], ["Sn", 0.3363, 0.7882, 0.6742], ["O", 0.7416, 0.824, 0.8642], ["O", 0.3362, 0.1801, 0.6034], ["O", 0.8416, 0.5395, 0.6531], ["Ca", 0.2254, 0.7808, 0.8005], ["Sn", 0.2831, 0.6297, 0.7382], ["O", 0.7451, 0.722, 0.9179], ["Ca", 0.9807, 0.3526, 0.6292], ["Sn", 0.418, 0.5182, 0.6852], ["Sn", 0.4706, 0.6232, 0.6253], ["O", 0.5476, 0.8202, 0.9106], ["O", 0.4249, 0.8412, 0.7126], ["Ca", 0.263, 0.1393, 0.8104], ["Ca", 0.9171, 0.5207, 0.7304], ["O", 0.823, 0.6557, 0.6044], ["O", 0.2229, 0.2212, 0.9038], ["Ca", 0.5961, 0.5159, 0.7474], ["Sn", 0.5545, 0.6664, 0.937], ["O", 0.4013, 0.6993, 0.8013], ["Ca", 0.8177, 0.9732, 0.6352], ["Sn", 0.6034, 0.8107, 0.7808], ["O", 0.0899, 0.0029, 0.8424], ["Sn", 0.7913, 0.658, 0.6837], ["Sn", 0.6266, 0.8558, 0.7203], ["Ca", 0.3089, 0.4001, 0.8747], ["O", 0.763, 0.9849, 0.6916], ["O", 0.2255, 0.073, 0.739], ["Sn", 0.9235, 0.1977, 0.6921], ["O", 0.0729, 0.1718, 0.7786], ["O", 0.472, 0.5071, 0.9081], ["O", 0.6109, 0.5853, 0.6531], ["O", 0.655, 0.3226, 0.9644], ["O", 0.5405, 0.0264, 0.8497], ["O", 0.8429, 0.111, 0.9085], ["Ca", 0.9712, 0.7944, 0.9405], ["O", 0.028, 0.1597, 0.6584], ["O", 0.8363, 0.2606, 0.664], ["O", 0.0015, 0.5377, 0.6049], ["O", 0.8122, 0.6411, 0.9675], ["O", 0.4828, 0.677, 0.747], ["O", 0.0541, 0.5412, 0.8068], ["O", 0.0169, 0.0228, 0.606], ["O", 0.0451, 0.16, 0.7188], ["O", 0.3223, 0.4227, 0.6491], ["O", 0.4883, 0.005, 0.6053], ["O", 0.8049, 0.5914, 0.8377], ["Sn", 0.1558, 0.5014, 0.9419], ["O", 0.6739, 0.3286, 0.6019], ["Ca", 0.3585, 0.8691, 0.9348], ["Sn", 0.0052, 0.7119, 0.6311], ["O", 0.8621, 0.1728, 0.9662], ["O", 0.5408, 0.2857, 0.6506], ["O", 0.4842, 0.5655, 0.8469], ["O", 0.6587, 0.8232, 0.9654], ["O", 0.8541, 0.2537, 0.7928], ["Sn", 0.8817, 0.5722, 0.8027], ["Ca", 0.8555, 0.1295, 0.7555], ["Ca", 0.7096, 0.1811, 0.9371], ["O", 0.1688, 0.434, 0.7571], ["O", 0.5931, 0.2518, 0.9038], ["O", 0.515, 0.0085, 0.9644], ["O", 0.4647, 0.7169, 0.6608], ["O", 0.1718, 0.3484, 0.9655], ["O", 0.6244, 0.6373, 0.7913], ["Ca", 0.6207, 0.1004, 0.8066], ["O", 0.1625, 0.332, 0.6041], ["O", 0.1392, 0.7199, 0.6623], ["Sn", 0.4162, 0.0913, 0.6329], ["O", 0.2402, 0.0764, 0.6526], ["Sn", 0.1842, 0.1966, 0.6299], ["Sn", 0.6634, 0.4638, 0.6279], ["Sn", 0.4774, 0.1277, 0.874], ["O", 0.3281, 0.6525, 0.6046], ["O", 0.7132, 0.4758, 0.7068], ["O", 0.1728, 0.824, 0.964], ["O", 0.3168, 0.1595, 0.9648]]}, "definitions": "The barrier for holes is the channel's valence edge less the insulator's, and that for electrons is the insulator's conduction edge less the channel's. By our own rule, the glass's valence edge passes over one filled level for every 20 anions, which in oxides usually puts it 0.2 to 0.7 eV under the highest, and with nitrogen can put it further. Its conduction edge passes over up to as many empty levels that are spread over fewer than ten atoms.", "run_times": ["r²SCAN and HSE06 on the channel's crystal (8 atoms): 8 s on 16 vCPUs (Intel Xeon).", "melt, quench and vibrations of the glass with PET-MAD, 6 runs (110 atoms): 1,600 to 2,189 s each on 4 vCPUs (AMD EPYC).", "r²SCAN relaxation of the glass in the DFT code, 6 runs (110 atoms): 118 to 710 s each on 16 vCPUs (AMD EPYC, Intel Xeon).", "levels of the glass in the DFT code, once with HSE06 and twice with dielectric-dependent PBE0, 6 runs (110 atoms): 323 to 599 s each on 16 vCPUs (AMD EPYC).", "melt and quench of the insulator on the channel with PET-MAD, 10 runs (285 atoms): 646 to 2,252 s each on 16 vCPUs (AMD EPYC, Intel Xeon).", "r²SCAN relaxation of the stack in the DFT code, 10 runs (381 atoms): 249 to 651 s each on 16 vCPUs (AMD EPYC, Intel Xeon)."]}